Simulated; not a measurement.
{"defect": "In in place of Al", "place": "0.3 Å into the amorphous Al₂O₃ from interface 1, amorphous In₃GaZn₂O₈ under amorphous Al₂O₃", "stack": "amorphous Al₂O₃ on amorphous In₃GaZn₂O₈", "series": ["In on the Al site of amorphous Al₂O₃ in a stack of amorphous Al₂O₃ on amorphous In₃GaZn₂O₈, by its depth at interface 1, amorphous In₃GaZn₂O₈ under amorphous Al₂O₃"], "model": "The clean cell has 270 atoms and is 11.0 × 11.0 Å in the plane. It repeats 15 Å of amorphous In₃GaZn₂O₈ and 12 Å of amorphous Al₂O₃, with no vacuum. The periodic stack has 15 Å of amorphous In₃GaZn₂O₈ and 12 Å of amorphous Al₂O₃, with two abrupt interfaces and no hydrogen. Both glasses were melted and quenched together, with walls to keep their cations from mixing, on the learned potential NEP89, and then annealed on the learned potential PET-MAD, while a restraint kept the layers from polarising along the normal. This one was chosen from 8 that r²SCAN relaxed, by their energies, gaps, built-in fields and odd coordinations. It was quenched as InGaZnO₄, and In then replaced half of the Ga, evenly in depth and on the sites with more neighbours. r²SCAN aged it by keeping whichever of 882 local disturbances lowered it, and relaxed its atoms and its period at a fixed area. The glass rearranged on that replacement, with atoms moving by up to 2.1 Å, so a site may have other neighbours than in the InGaZnO₄ stack. It is one model of many possible local structures.", "method": "Plane-wave PAW DFT in our DFT code, with waves that fade out about a cutoff of 510 eV and end at 561, the one k-point (¼, ¼, ¼) and 0.01 eV of Gaussian smearing. The meta-GGA r²SCAN and the screened hybrid HSE06 each relaxed all the atoms, at a fixed lattice. The learned potential PET-MAD, which knows no charge, relaxed 95 starts near this site and proposed 29 forms. Rough neutral single points, and then the relaxed states' orbitals, suggested which charges could be stable with the Fermi level between about -0.1 and 3.9 eV on HSE06's scale below. No charge past ±4 was tried, nor past ±2 in a cell that differs from the clean one only by an O atom or an added H. r²SCAN relaxed the likeliest forms, and some that were built by rule, with the charge +4, +3, +2, +1, 0 or −1. In each charge that it held, it also relaxed any new form among the lowest two that another learned potential found from those forms and 32 or more distortions. That search had two rounds, whose starts and forms are counted together, repeats included. The second had more and other distortions, and handed up to twice as many forms to r²SCAN. HSE06 relaxed the lowest of them and further starts, with the charge +2, +1, 0 or −1. Each charge's lowest state was then solved again, in every functional, with a free spin and a search for lower electronic states. A charge counts only if it stays at the defect. Its periodic images are removed by this study's own solution of Komsa and Pasquarello's model, with a Gaussian charge and a fitted dipole between layers of calculated permittivity, lined up at the far atoms. As a check, HSE06 relaxed each state again in a cell of twice the area, without that search. A layer's band edges are calculated apart, in the same functional on a k-mesh, and lined up by the potential at its inner atoms. They are the bulk material's, and lack a thin layer's confinement, though a monolayer's are those of the lone sheet. A crystal's have r²SCAN's shift from spin–orbit coupling, which nothing else has, and a glass's lie in the tails of its bands. No energy has vibrations or temperature.", "known_errors": "Against 10 measured levels of dangling bonds at Si and SiC under SiO₂, HSE06 was 0.58 eV off on average (28% of the gap). That failed our check, as it did no better between like cases than predicting no change. On Si its +1/0 levels were on average 0.31 eV too low (28%), and its 0/−1 levels 0.13 eV too high (12%). On SiC those of a C adatom over a second-layer C, which may not be the measured centre, were 2.01 eV too high (62%). Against 46 measured levels of main-group defects in bulk crystals, placed in the middle of such stacks' channels, HSE06 gave a value for 43, and was 0.13 eV off on average (7% of the gap). That missed our marks, but beat predicting no change between like cases. Against 24 measured levels of transition metals placed likewise, HSE06 was 0.18 eV off on average (13% of the gap). That passed our check. Against 9 measured levels in insulators, which are less surely assigned, HSE06 gave a value for 7, and was 0.54 eV off on average (8% of the insulator's calculated gap), mostly too low. That missed our marks, but beat predicting no change between like cases. Against 36 measured valence offsets at insulators, HSE06 was 0.73 eV off on average (36% of their size), mostly too low. That missed our marks, but beat predicting no change between like cases. HSE06's isotropic hyperfine couplings were a median of 22% from 9 measured ones. That missed our marks, but beat predicting no change between like cases. A 4×4 k-mesh moved r²SCAN's formation energies of seven defects by up to 0.03 eV (about 1%) in a stack on Si that is 12 Å wide, and a Si vacancy's by 0.18 eV (about 5%) in one of 11 Å. The search for forms had one round unless the method says two, and it can miss a lower one, above all in a glass. After one round, a harder search put some charge over 0.1 eV lower in r²SCAN in 18 of 70 random defects, by 0.55 eV on average (19% of those formation energies) and up to 1.3. After two, a third round did so in 8 of 50 others, by 0.47 eV on average (23% of those formation energies) and up to 1.0. A state with fewer than two unpaired electrons had our DFT code's light search for lower electronic states, and its standard one lowered none of 180 such states. In 139 defects, VASP's r²SCAN levels on the same structures differed by 0.02 eV on average (0.8% of the first layer's HSE06 gap).", "notes": ["In charge 0 the atoms ended in different forms in HSE06 and r²SCAN, so part of their difference is one of structure.", "In a cell of twice the area, charge +1 didn't stay at the defect or gave no result, so it may be bound only by the small cell.", "The defect may have further levels in its own layer's wider gap, since a charge whose orbital lies in the bands of amorphous In₃GaZn₂O₈ can't be kept on it here.", "A level within about 1 eV of an edge of amorphous Al₂O₃ may be that of a carrier which the glass traps by itself, beside the defect.", "In HSE06 the valence band of amorphous Al₂O₃ reaches into the gap of amorphous In₃GaZn₂O₈, to 0.16 eV, so a level or a Fermi level under that lies in that band."], "conventions": "Edges, levels and orbitals count from each functional's own valence edge of amorphous In₃GaZn₂O₈, where that layer comes nearest to the defect. A formation energy has the Fermi level there, and exchanges atoms with tetragonal In and fcc Al. A solid element has its r²SCAN structure, a dense k-mesh, and no spin unless it's Cr, Mn, Fe, Co or Ni. A hybrid's energy for a metal is a doubtful zero, as the program often warned there of an unstable state, and its search lowered Co and Ni by 0.1 to 0.3 eV an atom. Atoms keep their numbers in the clean stack. The near atoms' places count from the defect's centre, with z across the layers. Each is at its periodic image nearest that, so a bond may cross the cell's edge. An IAO charge is an atom's charge in our DFT code's intrinsic atomic orbitals. A distortion includes any shift of whole layers against each other, which so small a cell can exaggerate.", "the_site_in_the_clean_stack_in_HSE06": {"atoms": [{"atom": "Al169", "bonds_angstrom": ["O 1.706", "O 1.739", "O 1.777", "O 1.799"], "bond_angles_degrees": [102.6, 102.9, 103.3, 104.4, 115.0, 129.2], "iao_charge": 1.34}]}, "band_edges_eV": {"HSE06": {"amorphous In₃GaZn₂O₈": {"valence": 0.0, "conduction": 2.26}, "amorphous Al₂O₃": {"valence": 0.16, "conduction": 5.6}}, "HISS": {"amorphous In₃GaZn₂O₈": {"valence": 0.0, "conduction": 3.19}, "amorphous Al₂O₃": {"valence": 0.07, "conduction": 6.58}}, "TASK": {"amorphous In₃GaZn₂O₈": {"valence": 0.0, "conduction": 2.07}, "amorphous Al₂O₃": {"valence": 0.04, "conduction": 6.16}}, "r²SCAN": {"amorphous In₃GaZn₂O₈": {"valence": 0.0, "conduction": 1.18}, "amorphous Al₂O₃": {"valence": 0.15, "conduction": 4.52}}}, "lowest held charges as the Fermi level rises through the gap of amorphous In₃GaZn₂O₈": {"HSE06": ["+1", "0"], "HISS": ["+1", "0"], "TASK": ["0"], "r²SCAN": ["+1", "0"]}, "charge_transition_levels": [{"charges": "+1/0", "eV": {"HSE06": 0.83, "HISS": 1.34, "TASK": -0.25, "r²SCAN": 0.0}, "against amorphous In₃GaZn₂O₈": {"in the gap": ["HSE06", "HISS", "r²SCAN"], "under the valence edge": ["TASK"]}, "in_HSE06": {"both_charges_can_be_the_lowest": true, "from the edges of amorphous In₃GaZn₂O₈, eV": {"over_valence": 0.83, "under_conduction": 1.43}, "from the edges of amorphous Al₂O₃, eV": {"over_valence": 0.67, "under_conduction": 4.77}, "at the fixed atoms of charge +1": {"vertical_level_eV": 2.41, "relaxation_energy_eV": 1.58}}}], "charge_states": [{"charge": "+1", "formation_energy_eV": {"HSE06": 3.69, "HISS": 3.39, "r²SCAN": 4.41}, "in_HSE06": {"net_spin_moment_mu_B": 1, "atoms": [{"atom": "In271", "bonds_angstrom": {"O254": 1.996, "O105": 1.999, "O119": 2.063, "O113": 2.081}, "bond_angles_degrees": [92.1, 98.9, 101.3, 107.1, 112.2, 139.0], "iao_charge": 1.3}, {"atom": "O84", "bonds_angstrom": {"Al182": 1.933, "Zn59": 2.133, "In14": 2.226}, "bond_angles_degrees": [99.6, 110.5, 140.8], "iao_charge": -0.57, "iao_charge_in_the_clean_stack": -0.94}, {"atom": "Ga7", "bonds_angstrom": {"O119": 1.833, "O117": 1.857, "O225": 1.864, "O102": 1.875}, "bond_angles_degrees": [91.0, 102.0, 106.7, 108.8, 121.9, 128.3], "iao_charge": 1.12, "iao_charge_in_the_clean_stack": 1.14}, {"atom": "In31", "bonds_angstrom": {"O130": 1.976, "O70": 2.027, "O112": 2.087, "O206": 2.184}, "bond_angles_degrees": [84.4, 102.1, 102.2, 107.5, 110.4, 143.2], "iao_charge": 1.25, "iao_charge_in_the_clean_stack": 1.25}, {"atom": "O117", "bonds_angstrom": {"Ga7": 1.857, "Ga8": 1.871, "In25": 2.189}, "bond_angles_degrees": [101.9, 110.5, 111.8], "iao_charge": -0.79, "iao_charge_in_the_clean_stack": -0.82}, {"atom": "Zn44", "bonds_angstrom": {"O193": 1.891, "O138": 1.961, "O104": 2.073, "O74": 2.09}, "bond_angles_degrees": [87.1, 90.7, 101.4, 102.4, 104.3, 151.1], "iao_charge": 1.51, "iao_charge_in_the_clean_stack": 1.52}, {"atom": "O264", "bonds_angstrom": {"Al178": 1.777, "Ga11": 2.057, "In14": 2.086}, "bond_angles_degrees": [90.2, 107.3, 159.6], "iao_charge": -0.9, "iao_charge_in_the_clean_stack": -1.0}, {"atom": "O134", "bonds_angstrom": {"Al149": 1.747, "Al182": 1.81, "Al171": 2.075}, "bond_angles_degrees": [92.1, 117.8, 124.7], "iao_charge": -0.89, "iao_charge_in_the_clean_stack": -0.89}], "new_bonds_angstrom": {"Ga7–O117": 1.86, "Ga11–O264": 2.06, "In14–O225": 2.38, "Zn44–O104": 2.07, "Zn59–O138": 2.26, "O84–Al182": 1.93, "O105–In271": 2.0, "O113–In271": 2.08, "O119–In271": 2.06, "O134–Al171": 2.08, "O254–In271": 2.0}, "broken_bonds_angstrom": {"Ga7–O84": 3.78, "In31–O117": 3.18, "Zn44–O264": 2.65, "O134–Al179": 2.58}, "largest_move_of_a_host_atom_angstrom": {"within 5 Å": 1.1, "beyond": 0.67}, "hirshfeld_spins": {"O84": 0.75, "O62": 0.17}, "hyperfine_couplings_MHz": [{"atom": "O84", "isotope": "O-17", "isotropic": -52.2, "principal_values": [-298.8, 70.3, 71.8]}, {"atom": "O62", "isotope": "O-17", "isotropic": -51.9, "principal_values": [-114.9, -20.6, -20.2]}, {"atom": "In14", "isotope": "In-115", "isotropic": -70.6, "principal_values": [-75.4, -69.2, -67.4]}, {"atom": "O113", "isotope": "O-17", "isotropic": -2.8, "principal_values": [-15.1, 3.2, 3.4]}], "localised_orbitals": [{"eV": 1.91, "spin": "down", "filling": 0.0, "share_on_the_near_atoms": 0.75, "largest_shares": {"O84": 0.69, "O62": 0.16}}], "included_correction_for_periodic_images_eV": -0.01, "near_atoms_angstrom": {"In271": [0.13, 0.01, -0.07], "O113": [-1.58, -0.07, 1.12], "O105": [-0.19, -1.63, -1.18], "O254": [1.3, -0.53, 1.45], "O119": [0.02, 1.49, -1.5], "O268": [2.58, 0.18, -0.86], "Al146": [-2.0, 1.58, 1.55], "O133": [-0.41, 2.39, 2.0], "Al180": [2.97, 0.22, 1.02], "O259": [2.39, 1.96, 0.87], "Al182": [-2.8, -1.4, 0.96], "In12": [2.02, 2.27, -1.23], "Al149": [-0.78, -3.19, -0.67], "Al153": [1.72, -2.21, 1.88], "Ga7": [-1.42, 2.63, -1.58], "O225": [-2.43, 2.43, -0.03], "O84": [-3.36, -0.48, -0.64], "O134": [-2.13, -2.99, 0.42], "O102": [-2.12, 2.26, -3.28], "O130": [-0.89, -3.82, -2.3], "In14": [-4.54, 1.33, -0.13], "Al171": [-1.91, -3.66, 2.37], "O74": [3.18, 2.05, -2.93], "O117": [-1.43, 4.48, -1.38], "Zn59": [-4.14, -0.87, -2.59], "O112": [-3.87, -2.78, -2.21], "Ga8": [0.3, 5.17, -1.23], "In25": [-2.53, 4.72, 0.5], "O138": [-5.31, 0.97, -2.02], "In31": [-2.64, -4.17, -3.15], "O264": [-5.33, 3.27, -0.07], "Zn44": [5.12, 2.75, -2.61], "O206": [-2.29, -3.46, -5.19], "Al178": [5.49, 3.71, 1.64], "O193": [4.81, 4.58, -2.28], "Ga11": [5.29, 5.21, -0.62], "O104": [5.38, 2.64, -4.67], "O70": [-3.75, 5.39, -4.05]}}}, {"charge": "0", "formation_energy_eV": {"HSE06": 4.53, "HISS": 4.72, "r²SCAN": 4.41}, "in_HSE06": {"net_spin_moment_mu_B": 0, "atoms": [{"atom": "In271", "bonds_angstrom": {"O105": 1.997, "O254": 2.007, "O113": 2.046, "O119": 2.067}, "bond_angles_degrees": [93.3, 100.1, 102.5, 106.8, 117.6, 134.0], "iao_charge": 1.3}, {"atom": "Ga7", "bonds_angstrom": {"O119": 1.834, "O225": 1.86, "O117": 1.867, "O102": 1.885}, "bond_angles_degrees": [90.3, 100.9, 104.1, 108.8, 125.7, 130.1], "iao_charge": 1.12, "iao_charge_in_the_clean_stack": 1.14}, {"atom": "O84", "bonds_angstrom": {"Al182": 1.9, "Zn59": 1.959, "In14": 2.091}, "bond_angles_degrees": [101.3, 107.8, 131.7], "iao_charge": -1.0, "iao_charge_in_the_clean_stack": -0.94}, {"atom": "In31", "bonds_angstrom": {"O130": 1.977, "O70": 2.032, "O112": 2.065, "O206": 2.204}, "bond_angles_degrees": [83.6, 99.5, 102.7, 108.5, 110.9, 143.4], "iao_charge": 1.24, "iao_charge_in_the_clean_stack": 1.25}, {"atom": "O117", "bonds_angstrom": {"Ga7": 1.867, "Ga8": 1.867, "In25": 2.225}, "bond_angles_degrees": [99.3, 109.2, 110.8], "iao_charge": -0.79, "iao_charge_in_the_clean_stack": -0.82}, {"atom": "Zn44", "bonds_angstrom": {"O193": 1.878, "O138": 1.917, "O74": 2.1, "O104": 2.135}, "bond_angles_degrees": [86.2, 90.3, 99.0, 102.3, 102.6, 155.5], "iao_charge": 1.51, "iao_charge_in_the_clean_stack": 1.52}, {"atom": "O264", "bonds_angstrom": {"Al178": 1.771, "Ga11": 2.083, "In14": 2.131}, "bond_angles_degrees": [88.7, 107.7, 160.6], "iao_charge": -0.91, "iao_charge_in_the_clean_stack": -1.0}, {"atom": "O134", "bonds_angstrom": {"Al149": 1.744, "Al182": 1.837, "Al171": 2.046}, "bond_angles_degrees": [95.1, 117.4, 125.5], "iao_charge": -0.88, "iao_charge_in_the_clean_stack": -0.89}], "new_bonds_angstrom": {"Ga7–O117": 1.87, "Ga11–O264": 2.08, "Zn44–O104": 2.14, "O84–Al182": 1.9, "O105–In271": 2.0, "O113–In271": 2.05, "O119–In271": 2.07, "O134–Al171": 2.05, "O254–In271": 2.01}, "broken_bonds_angstrom": {"Ga7–O84": 3.57, "In31–O117": 3.14, "Zn44–O264": 2.56, "O134–Al179": 2.59}, "largest_move_of_a_host_atom_angstrom": {"within 5 Å": 1.1, "beyond": 0.59}, "included_correction_for_periodic_images_eV": -0.04, "near_atoms_angstrom": {"In271": [0.0, 0.0, 0.0], "O105": [-0.09, -1.65, -1.13], "O254": [1.3, -0.52, 1.44], "O113": [-1.6, -0.07, 1.27], "O119": [0.0, 1.45, -1.47], "O268": [2.64, 0.18, -0.87], "Al146": [-2.03, 1.61, 1.61], "Al180": [2.97, 0.21, 0.99], "O133": [-0.4, 2.4, 2.01], "O259": [2.38, 1.96, 0.88], "In12": [2.0, 2.21, -1.23], "Al182": [-2.88, -1.34, 0.85], "O84": [-3.24, -0.33, -0.72], "Al149": [-0.77, -3.18, -0.67], "Ga7": [-1.41, 2.62, -1.55], "Al153": [1.72, -2.21, 1.86], "O225": [-2.37, 2.5, 0.04], "O134": [-2.13, -2.96, 0.4], "O102": [-2.09, 2.26, -3.27], "O130": [-0.89, -3.76, -2.32], "In14": [-4.48, 1.26, -0.18], "Al171": [-1.93, -3.61, 2.32], "Zn59": [-3.99, -0.84, -2.45], "O74": [3.16, 2.05, -2.94], "O117": [-1.43, 4.48, -1.43], "O112": [-3.9, -2.81, -2.18], "Ga8": [0.3, 5.15, -1.24], "In25": [-2.52, 4.71, 0.49], "O138": [-5.33, 1.02, -2.08], "In31": [-2.66, -4.17, -3.12], "O264": [-5.3, 3.23, -0.11], "Zn44": [5.09, 2.78, -2.56], "O206": [-2.29, -3.47, -5.18], "Al178": [-5.49, 3.67, 1.59], "O193": [4.78, 4.61, -2.28], "Ga11": [5.29, 5.2, -0.63], "O104": [5.4, 2.67, -4.67], "O70": [-3.74, 5.38, -4.04]}}, "change of HSE06's formation energy in a cell of twice the area, eV": -0.06, "higher_forms_without_the_electronic_search": {"HSE06": [{"eV_higher": 0.08, "net_spin_moment_mu_B": 0, "new_bonds_angstrom": {"O105–Al153": 1.94, "O105–In271": 2.02, "O113–In271": 2.09, "O119–In271": 2.03, "Al163–O254": 2.18, "O254–In271": 2.02}, "broken_bonds_angstrom": {"In40–O105": 3.23, "O97–Al187": 2.47, "Al165–O222": 2.66}}], "r²SCAN": [{"eV_higher": 0.05, "net_spin_moment_mu_B": 0, "new_bonds_angstrom": {"Ga7–O117": 1.88, "Ga11–O264": 2.11, "Zn44–O104": 2.17, "O84–Al182": 1.92, "O105–In271": 2.0, "O113–In271": 2.07, "O119–In271": 2.07, "O134–Al171": 2.06, "O254–In271": 2.02}, "broken_bonds_angstrom": {"Ga7–O84": 3.57, "In31–O117": 2.92, "Zn44–O264": 2.47, "O134–Al179": 2.54}}, {"eV_higher": 0.2, "net_spin_moment_mu_B": 0, "new_bonds_angstrom": {"O105–In271": 1.98, "O113–In271": 2.12, "O119–In271": 2.05, "O254–In271": 2.01, "O268–In271": 2.48}}, {"eV_higher": 0.32, "net_spin_moment_mu_B": 0, "new_bonds_angstrom": {"In12–O253": 2.38, "Zn47–O268": 2.12, "O105–In271": 2.0, "O113–In271": 2.15, "O119–In271": 2.06, "Al170–O222": 2.21, "O254–In271": 2.0}, "broken_bonds_angstrom": {"In12–O268": 3.3, "O97–Al187": 2.46, "Al165–O222": 2.74}}]}}], "to_add_to_HSE06's_formation_energies_eV": {"with Al from amorphous Al₂O₃ that is in equilibrium with the element O": -7.49}, "charges_tried_and_not_held": {"HSE06": {"+2": "the charge or a change of bonds went elsewhere in the stack", "−1": "an electron lay in the stack's own empty states, wholly or in part"}, "r²SCAN": {"+4": "a hole lay in the stack's own filled states, wholly or in part", "+3": "the charge or a change of bonds went elsewhere in the stack", "+2": "a hole lay in the stack's own filled states, wholly or in part", "−1": "an electron lay in the stack's own empty states, wholly or in part"}}, "agreement_of_the_functionals": {"formation_energies_of_one_sign": "2 of 2"}, "run_times": ["r²SCAN relaxation in our DFT code (270 atoms): 64 s on 16 vCPUs (AMD EPYC).", "search of the defect's forms with the learned potential PET-MAD, 2 runs (270 atoms): 367 to 507 s each on 16 vCPUs (AMD EPYC, Intel Xeon).", "r²SCAN single point with a search for lower states in our DFT code (270 atoms): 129 s on 16 vCPUs (AMD EPYC).", "r²SCAN rough single points on the proposed forms in our DFT code, 8 runs (270 atoms): 88 to 175 s each on 16 vCPUs (AMD EPYC, AMD EPYC 9755, Intel Xeon 6975P-C).", "r²SCAN relaxation in our DFT code, 19 runs (270 atoms): 13 to 60 s each on one H100.", "relaxations with a learned potential, and not DFT, 4 runs (270 atoms): 11 to 20 s each on one shared H100.", "r²SCAN single point with a search for lower states in our DFT code, 2 runs (270 atoms): 13 to 15 s each on one H100.", "HSE06 relaxation in our DFT code, 2 runs (270 to 540 atoms): 25 to 32 s each on one H200.", "HSE06 single point with a search for lower states in our DFT code (270 atoms): 598 s on 32 vCPUs (AMD EPYC).", "HSE06 relaxation in our DFT code, 7 runs (270 to 540 atoms): 28 to 123 s each on one H100.", "HSE06 single point with a search for lower states in our DFT code, 4 runs (270 atoms): 40 to 315 s each on one H100.", "HISS single point with a search for lower states in our DFT code, 2 runs (270 atoms): 64 to 68 s each on one H100.", "HISS single point with a search for lower states in our DFT code (270 atoms): 909 s on 32 vCPUs (Intel Xeon).", "TASK single point with a search for lower states in our DFT code, 2 runs (270 atoms): 13 to 22 s each on one H100.", "TASK single point with a search for lower states in our DFT code (270 atoms): 136 s on 16 vCPUs (AMD EPYC)."]}